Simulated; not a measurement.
{"formula": "CsRb(O2)2", "space_group": "C2/m", "property": "magnetic ground state among collinear orders", "method": {"name": "r²SCAN", "program": "dft", "known_error": "On insulators without a U in our tests, it told rightly whether a magnet has a net moment or is an antiferromagnet in 124 of 135, missed measured ordered moments by 0.4 μB on average, and gave an order to 9 of 22 that really have none. Its competing phases and elements may have used any of our builds. Put on one zero, their energies agreed within 0.13 meV per atom in nine of ten, but about one magnetic run in fifty ended in another state."}, "notes": ["The moments are spins alone, and a site's is that within a sphere whose radius is about 0.4 of its atom's shortest bond.", "A label such as O1 counts that element's sites, in the structure's order.", "Where the moments lie on non-metals, the gap in r²SCAN can be far narrower than a hybrid functional's."], "caution": "Some of these results are doubtful; see the notes after them.", "values": {"magnetic_order": "ferromagnetic", "kind_of_order_is_decided_in_this_method": true, "net_moment_μB_per_formula_unit": 2.0, "magnetisation_T": 0.18, "site_moments_μB": {"O1": 0.31, "O2": 0.33}, "list_of_orders": [{"order": "parallel spins", "energy_meV_per_magnetic_atom": 0}, {"order": "spins opposed in none of the O2–O2 pairs at 3.59 Å, all of the O1–O1 pairs at 3.97 Å and all of the O1–O2 pairs at 4.27 Å", "energy_meV_per_magnetic_atom": 1.2}, {"order": "spins opposed in all of the O2–O2 pairs at 3.59 Å, none of the O1–O1 pairs at 3.97 Å and none of the O1–O2 pairs at 4.27 Å", "energy_meV_per_magnetic_atom": 1.5}]}, "structure": {"cell": {"a": 8.205, "b": 4.451, "c": 8.262, "beta": 121.33}, "sites": [["Cs", "2a", 0, 0, 0], ["Rb", "2d", 0, 0.5, 0.5], ["O", "4i", 0.1918, 0, 0.7774], ["O", "4i", 0.2864, 0, 0.6866]], "relaxed_in": "r²SCAN", "starting_structure": "a calculated one from the Alexandria database"}, "ground_state": {"method": "r²SCAN", "program": "dft", "energy_above_hull_meV_per_atom": 2}, "notes_on_the_results": {"notes": ["By their coarse meshes of k-points, the list's energies can be several meV off.", "This is the lowest state found from 21 collinear starts. The list's distances and energies, per O, are from rougher runs with fewer k-points, on the structure relaxed from parallel spins. With the two compared states relaxed and with the full k-points, the best other state of short period (spins opposed in all of the O2–O2 pairs at 3.59 Å, all of O1–O1 at 3.97 Å and all of O1–O2 at 4.27 Å) lies 2.6 meV per O higher. An order that turns over less often, as with two layers up and two down, or unevenly, as with one spin in four, lies closer to parallel spins, at +1.2 meV per O with the full k-points, but isn't counted as the best other state. At least one more order whose period is longer than the shortest in its direction lies closer too, and isn't counted either. The gap depends on the magnetic order: on the k-points of the final runs in r²SCAN, an order with opposed spins at +2.6 meV per O has a gap about 0.3 eV wider than the given order's. The list leaves out further states, from +2.7 up."]}}